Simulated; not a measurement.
{"formula": "PdSb2", "space_group": "Pa-3", "property": "Seebeck coefficient against doping and temperature", "of": {"carriers": "electrons"}, "method": {"name": "Boltzmann equation at a constant relaxation time, on r²SCAN's bands with spin–orbit coupling", "program": "The DFT code and BoltzTraP2 26.3.1", "known_error": "In our tests on six undoped semimetals at 300 K, it had the wrong sign in four, and missed the measured coefficients by 9 to 177 μV/K. In later tests with the DFT code on ScAs and WSi₂, whose bands overlap by over 1 eV, it had the right signs, and missed their small coefficients by up to 7 μV/K. Our only test on a doped crystal whose bands overlap by over 0.1 eV in r²SCAN was Cu₃SbSe₄, which is really a semiconductor, and there it missed measured coefficients by up to 340 μV/K."}, "notes": ["BoltzTraP2 interpolated the bands from 572 k-points that symmetry leaves distinct, and misses further points near the edges by about 8 meV.", "Each mass is that of one parabolic band with as many electrons and the same conductivity or Seebeck coefficient. Those are of the electrons alone, and count the undoped crystal's own among them.", "While one sign of carrier conducts, the coefficient depends on how the relaxation time changes with energy, and not on its length. The second set of values has scattering in proportion to the density of states, which in doped crystals missed measurements by more, nearly always falling short, and sometimes had the wrong sign. Among undoped semimetals it had the measured sign in CoSi, NbP, NbAs, TaAs and ScAs, but on r²SCAN's bands not in Fe₂VAl.", "Doping only moves the Fermi level in the static crystal's bands, which is crude at 10²¹ per cm³. Phonon drag and polarons are left out, and whether the crystal can be so doped or so heated isn't calculated."], "caution": "Some of these results are doubtful; see the notes after them.", "values": {"net_doping_per_cm3": [1e+18, 1e+19, 1e+20, 1e+21], "seebeck_coefficient_microvolt_per_K": {"300 K": [21, 21, 21, 8], "600 K": [28, 28, 28, 10], "900 K": [25, 25, 24, 5]}, "seebeck_coefficient_with_scattering_by_density_of_states_microvolt_per_K": {"300 K": [6, 6, 5, -4], "600 K": [11, 11, 9, -7], "900 K": [11, 11, 10, -4]}, "conductivity_over_relaxation_time_1e18_per_ohm_m_s": {"300 K": [150, 150, 150, 120], "600 K": [150, 150, 150, 130], "900 K": [160, 160, 160, 150]}, "undoped_seebeck_coefficient_microvolt_per_K": {"300 K": 21, "600 K": 28, "900 K": 25}, "undoped_seebeck_coefficient_with_scattering_by_density_of_states_microvolt_per_K": {"300 K": 6, "600 K": 11, "900 K": 11}, "undoped_conductivity_over_relaxation_time_1e18_per_ohm_m_s": {"300 K": 150, "600 K": 150, "900 K": 160}, "undoped_carriers_of_each_sign_per_cm3": {"300 K": 7.8e+20, "600 K": 8.6e+20, "900 K": 9.9e+20}, "fermi_level_above_the_conduction_band_bottom_eV": {"300 K": [0.42, 0.42, 0.43, 0.51], "600 K": [0.42, 0.42, 0.43, 0.51], "900 K": [0.43, 0.43, 0.44, 0.51]}, "conductivity_mass_in_electron_masses": {"300 K": [0.36, 0.36, 0.36, 0.41], "600 K": [0.38, 0.38, 0.39, 0.42], "900 K": [0.41, 0.41, 0.41, 0.44]}, "seebeck_mass_in_electron_masses": {"300 K": [1.0, 1.0, 0.99, 1.1], "600 K": [1.0, 1.0, 1.0, 1.1], "900 K": [1.1, 1.1, 1.1, 1.2]}, "overlap_of_these_bands_eV": 0.62}, "structure": {"cell": {"a": 6.525}, "sites": [["Pd", "4a", 0, 0, 0], ["Sb", "8c", 0.3741, 0.3741, 0.3741]], "relaxed_in": "r²SCAN", "starting_structure": "a measured one from the Crystallography Open Database"}, "ground_state": {"method": "r²SCAN", "program": "dft", "energy_above_hull_meV_per_atom": 0, "magnetic_order": "none"}, "notes_on_the_results": {"notes": ["The undoped crystal's own electrons and holes change the coefficient by 10 μV/K or more up to 10²¹ per cm³ at 300 K, up to 10²¹ at 600 K and up to 10²¹ at 900 K, and the second set's often at heavier doping and lower temperature too. Those values, of which some even have their sign reversed, hang on the overlap, and on giving electrons and holes the same relaxation time. HSE06 gives these bands no gap.", "The bands have an overlap of 0.62 eV, against an overlap of 0.58 eV without spin–orbit coupling. A narrow gap or an overlap can change much with the method, and these results with it.", "Within 0.3 eV of their bottom, the conduction bands have minima at Γ (one valley), at R (one valley, shared by 3 bands, 0.10 eV higher), at R (one valley, 0.12 eV higher) and at Γ (one valley, shared by 2 bands, 0.24 eV higher). Valleys with a barrier of under 15 meV between them count as one.", "If the real crystal has a gap, even HSE06 may leave it too narrow or closed, since the structure was relaxed without one, which can move the bonds that set it.", "The undoped values hang on the overlap, and the coefficient above all on the assumption that electrons and holes have the same relaxation time.", "No doping that was calculated gives the coefficient the carriers' own sign, so they have no power factor."]}, "run_times": {"this_property": ["r²SCAN+SOC single point with band energies, 6 runs (12 atoms, 250 k-points): from 18 s (bands at 15 k-points) to 73 s (bands at 128 k-points) on 16 vCPUs (AMD EPYC), summing to 5.3 min.", "BoltzTraP2, band interpolation and Boltzmann transport (12 atoms, 12 bands, 572 irreducible k-points): 9 s on 4 vCPUs (AMD EPYC).", "BoltzTraP2, band interpolation and search for valleys (12 atoms, 12 bands, 572 irreducible k-points): 10 s on 4 vCPUs (AMD EPYC).", "Together these used 87 vCPU-minutes."]}}